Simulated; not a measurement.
{"formula": "Sr2RhCu3Sn4", "space_group": "P-4m2", "property": "orbital make-up of the electronic states", "method": {"name": "r²SCAN, with Löwdin's projections of the states", "program": "our DFT code", "known_error": "In our tests on 61 crystals, our DFT code and VASP agreed within 0.05 eV on a centre and 1 point on a share nine times in ten, but another choice of orbitals often changes a share by 10 to 60% of itself, and typically moves a centre by 0.1 eV, or by 0.3 for an early metal's d and 0.7 for a metal's p."}, "notes": ["Our DFT code projects the states on free atoms' orbitals, made orthogonal by Löwdin's method, and our own script averages over energy, so counts and shares are approximate.", "A shell's centre is the mean energy of the middle 80% of its filled states, over all its element's atoms, and its marks are the means around their 10% and 90% points. Its count includes its share of the bonds, so a formally empty shell has one too.", "Energies are from the Fermi level, and states are counted down to −12 eV, or −17 for Sn 5s and Sn 5p. A shell may have gaps between its marks, so its centre is a mean and needn't be a level. Weight in a distant band can pull a mark far out, and the centre too.", "Densities of states are of both spins, and are converged to about 5%, except beside narrow peaks and in dips. Those at the Fermi level are averaged over about 0.1 eV, so beside a steep edge they take in its tail.", "The rest of the states lies in shells that aren't named, such as most elements' outer s, or in no orbital, as between the atoms. Most metals' empty p shells aren't projected on, so their neighbours' counts and shares take in part of that weight.", "The empty d shell of Sr is projected on for the shares, and not for the counts.", "The d shell of Sr is wide enough to take in part of the neighbours' states, so its weight at the Fermi level can be too high.", "These states are calculated without spin–orbit coupling, which would split Sn 5p."], "values": {"filled_shells": {"Rh 4d": {"electrons_per_atom": 8.6, "centre_eV": -2.22, "lower_mark_eV": -3.8, "upper_mark_eV": -0.8}, "Cu 3d": {"electrons_per_atom": 9.8, "centre_eV": -3.24, "lower_mark_eV": -3.9, "upper_mark_eV": -2.4}, "Sn 5s": {"electrons_per_atom": 1.6, "centre_eV": -7.51, "lower_mark_eV": -9.5, "upper_mark_eV": -2.5}, "Sn 5p": {"electrons_per_atom": 3.2, "centre_eV": -2.77, "lower_mark_eV": -5.6, "upper_mark_eV": -0.6}}, "states_at_the_fermi_level_per_eV_per_atom": 0.45, "mean_states_per_eV_per_atom_in_ranges_from_the_fermi_level": {"−1.5 to 0 eV": 0.52, "−0.3 to 0 eV": 0.46, "0 to 0.3 eV": 0.45, "0 to 1.5 eV": 0.37}, "shares_at_the_fermi_level_percent": {"Sn 5p": 41, "Sr 4d": 19, "Rh 4d": 19, "Cu 3d": 7, "Sn 5s": 5, "the rest": 9}, "states_at_the_fermi_level_per_eV_per_atom_of_its_element": {"Sr 4d": 0.44, "Rh 4d": 0.85, "Cu 3d": 0.11, "Sn 5s": 0.056, "Sn 5p": 0.47}}, "structure": {"cell": {"a": 4.541, "c": 10.772}, "sites": [["Sr", "2g", 0, 0.5, 0.2435], ["Rh", "1a", 0, 0, 0], ["Cu", "1b", 0.5, 0.5, 0], ["Cu", "2g", 0, 0.5, 0.6346], ["Sn", "1c", 0.5, 0.5, 0.5], ["Sn", "1d", 0, 0, 0.5], ["Sn", "2g", 0, 0.5, 0.8777]], "relaxed_in": "r²SCAN", "starting_structure": "a calculated one from the Alexandria database"}, "ground_state": {"method": "r²SCAN", "program": "our DFT code", "energy_above_hull_meV_per_atom": 47, "magnetic_order": "none"}, "notes_on_the_results": {"notes": ["Within 1.5 eV of the Fermi level the density of states, per eV and atom and averaged over about 0.1 eV, is highest (0.61) at −1.20 eV. Within 1.5 eV of the Fermi level it is lowest (0.22) at +1.45 eV."]}, "run_times": {"this_property": ["Our DFT code, r²SCAN single point with density of states, 2 runs (10 atoms, 256 k-points, 1,350-point k-mesh for the density of states): 38 to 39 s each on 16 vCPUs (AMD EPYC).", "Of these, the runs added for the analysis of the shells (methods run: r²SCAN) used 10 vCPU-minutes.", "Of these, the runs added for the analysis of the Fermi level (methods run: r²SCAN) used 10 vCPU-minutes.", "A calculation may also rest on runs that weren't added for it."]}}